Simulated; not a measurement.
{"formula": "NiMn2N2", "space_group": "I4/mmm", "property": "plasma frequency and Fermi velocity", "method": {"name": "r²SCAN", "program": "The DFT code and BoltzTraP2 26.3.1", "known_error": "In our tests on 28 metals, its plasma frequencies missed the measured ones by 13% in the median and were mostly too high, most of all in the magnets Fe and FeSn, at 1.7 and 2.6 times the measured."}, "notes": ["BoltzTraP2 interpolated the bands from 342 irreducible k-points. The sums over the Fermi surface are at 300 K, without spin–orbit coupling, averaged over magnetic domains. The plasma frequency is Drude's, unscreened. All electrons are taken to have one mean free path λ, which isn't calculated. Correlations that make electrons heavier are left out.", "These are the figures of the magnetic order that is given, and can change much with that order.", "The remaining notes are on the crystal's structure and ground state.", "r²SCAN can give a metal moments that are too large, or that the real one lacks, and can choose the wrong order.", "r²SCAN's large moments on Mn made several metals' volumes over 5% too large in our tests."], "caution": "The crystal's structure or ground state is in some doubt; see the notes after the results.", "structure": {"cell": {"a": 2.874, "c": 11.785}, "sites": [["Ni", "2a", 0, 0, 0], ["Mn", "4e", 0, 0, 0.3475], ["N", "4e", 0, 0, 0.1587]], "relaxed_in": "r²SCAN", "starting_structure": "a calculated one from the Materials Project"}, "values": {"plasma_frequency_eV": 2.56, "rms_fermi_velocity_1e5_m_per_s": 3.4, "resistivity_times_mean_free_path_1e-16_ohm_m2": 29.4, "lowest_plasma_frequency_eV": 1.14, "highest_plasma_frequency_eV": 3.03, "resistivity_times_mean_free_path_along_best_axis_1e-16_ohm_m2": 21.8, "resistivity_times_mean_free_path_along_worst_axis_1e-16_ohm_m2": 96.4}, "ground_state": {"method": "r²SCAN", "program": "dft", "energy_above_hull_meV_per_atom": 0, "magnetic_order": "ferrimagnetic"}, "notes_on_the_results": {"notes": ["The plasma frequency is 3.03 eV in the ab plane and 1.14 along c, with a root mean square of 2.56. On their own k-mesh, these sums have 0.21 states per eV and atom at the Fermi level.", "The resistivity times λ is 21.8 × 10⁻¹⁶ Ω m² in the ab plane and 96.4 along c, with a harmonic mean of 29.4.", "The remaining notes are on the crystal's structure and ground state.", "The crystal's relaxation began in space group Pmmn with 10 atoms in the primitive cell, and ended within 0.03 Å of the higher symmetry of space group I4/mmm.", "In its magnetic order, a distortion strains the crystal by up to 0.4%, which is averaged out in the structure that is given."]}, "run_times": {"this_property": ["r²SCAN single point with band energies, 3 runs (10 atoms, 864 k-points, spin-polarised): from 16 s (bands at 136 k-points) to 22 s (bands at 320 k-points) on 16 vCPUs (AMD EPYC), summing to 55 s.", "BoltzTraP2, band interpolation and Boltzmann transport, 2 runs (10 atoms, 9 bands): 6 s (136 irreducible k-points) and 7 s (342 irreducible k-points) on 4 vCPUs (Intel Xeon).", "Together these used 16 vCPU-minutes."]}}